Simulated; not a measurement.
{"formula": "Sr3CaLa2Te6", "space_group": "C2/m", "property": "relaxed structure and formation energy", "method": {"name": "r²SCAN+rVV10", "program": "dft"}, "notes": ["A learned potential took the relaxation's first steps, and DFT finished it. No distortion of lower symmetry was looked for, except any that an order of spins or orbitals brings, so the crystal may be unstable against one.", "The values with spin–orbit coupling rest on a further run, with no atom moved. All the others leave it out.", "The hull is built from a list of measured and predicted phases of these elements, in the same method. Most of those were relaxed by a learned potential and then loosely by DFT, which in a few left the potential's cell as it was.", "The states at the Fermi level are averaged over about 0.1 eV.", "A label such as Sr1 counts that element's sites, in the structure's order.", "Our list of phases has no other structure of this formula, so none was compared."], "values": {"formation_energy_eV_per_atom": -1.918, "energy_above_hull_meV_per_atom": 37, "cohesive_energy_eV_per_atom": 4.55, "band_gap_eV": 0.0, "states_at_fermi_level_per_eV_per_atom": 0.43, "unenhanced_sommerfeld_coefficient_mJ_per_K2_per_mol_of_atoms": 1.02, "density_g_per_cm3": 5.35, "volume_Å3_per_atom": 34.81, "magnetic_order": "none", "formation_energy_with_spin_orbit_eV_per_atom": -1.911, "band_gap_with_spin_orbit_eV": 0.0, "states_at_fermi_level_with_spin_orbit_per_eV_per_atom": 0.43, "dimensions_of_bonding": 3, "is_polar": false, "nearest_neighbours_Å": {"Ca–Te": 3.2, "La–Te": 3.24, "Sr–Te": 3.27}, "neighbours": {"Sr1 and Sr2": "6 Te at 3.27 to 3.33 Å [SrTe₆ octahedron]", "Ca": "6 Te (4 at 3.20 and 2 at 3.21 Å) [CaTe₆ octahedron]", "La": "6 Te (3 at 3.24 and 3 at 3.26 Å) [LaTe₆ octahedron]", "Te1": "1 Ca at 3.21 Å, 2 La at 3.26 Å and 3 Sr (2 at 3.28 and 1 at 3.32 Å)", "Te2": "3 La at 3.24 Å and 3 Sr at 3.27 Å", "Te3": "2 Ca at 3.20 Å, 1 La at 3.26 Å and 3 Sr (1 at 3.30 and 2 at 3.33 Å)"}, "lowest_mixture_of_other_formulas": [{"formula": "SrTe", "space_group": "Fm-3m", "share_of_atoms": 0.5, "formation_energy_eV_per_atom": -2.04, "structure_is_from": "the Materials Project"}, {"formula": "LaTe", "space_group": "Fm-3m", "share_of_atoms": 0.333, "formation_energy_eV_per_atom": -1.842, "structure_is_from": "the Materials Project"}, {"formula": "CaTe", "space_group": "Fm-3m", "share_of_atoms": 0.167, "formation_energy_eV_per_atom": -1.927, "structure_is_from": "the Materials Project"}], "energy_above_that_mixture_meV_per_atom": 37}, "structure": {"cell": {"a": 20.179, "b": 4.593, "c": 9.28, "beta": 103.77}, "sites": [["Sr", "2a", 0, 0, 0], ["Sr", "4i", 0.3333, 0, 0.664], ["Ca", "2c", 0, 0, 0.5], ["La", "4i", 0.332, 0, 0.1617], ["Te", "4i", 0.1638, 0, 0.5873], ["Te", "4i", 0.1667, 0, 0.0845], ["Te", "4i", 0.4982, 0, 0.2585]], "relaxed_in": "r²SCAN+rVV10", "before_relaxation": {"source": "a calculated one from the Alexandria database", "space_group": "C2/m", "cell": {"a": 20.314, "b": 4.619, "c": 9.345, "beta": 103.75}, "sites": [["Sr", "2a", 0, 0, 0], ["Sr", "4i", 0.3332, 0, 0.6642], ["Ca", "2c", 0, 0, 0.5], ["La", "4i", 0.3316, 0, 0.1616], ["Te", "4i", 0.1637, 0, 0.5882], ["Te", "4i", 0.167, 0, 0.0833], ["Te", "4i", 0.4977, 0, 0.2583]]}}, "notes_on_the_results": {"notes": ["Through its 6 Te, Sr1 shares edges with 6 Sr, 2 Ca and 4 La, and corners with 4 Ca and 2 La. Through its 6 Te, Sr2 shares edges with 6 Sr, 2 Ca and 4 La, and corners with 1 Ca and 5 La. Through its 6 Te, Ca shares edges with 6 Sr, 2 Ca and 4 La, and corners with 6 Sr. Through its 6 Te, La shares edges with 6 Sr, 2 Ca and 4 La, and corners with 6 Sr.", "The formation energy is relative to fcc Sr (ferromagnetic in r²SCAN+rVV10, unlike the real metal; the moments lower that metal by about 8 meV per Sr atom), fcc Ca, double hcp La and trigonal Te.", "No lower state came from starting with parallel or opposed spins. The first, coarse run had moments, which died in the relaxation."], "on_the_method": {"known_error": "On compounds with a large volume per atom in our tests, it missed measured formation enthalpies by 0.06 eV per atom and volumes by 1.7% on average. Its competing phases and elements may have used any of our builds. Put on one zero, their energies agreed within 0.13 meV per atom in nine of ten, but about one magnetic run in fifty ended in another state."}}, "run_times": {"relaxation_and_ground_state": ["The learned potential PET-MAD, first guess at the structure, which DFT may not use (12 atoms): 13 s on 4 vCPUs (AMD EPYC).", "r²SCAN+rVV10 single point (12 atoms, 24 k-points, spin-polarised): 23 s on 4 vCPUs (AMD EPYC).", "r²SCAN+rVV10 single point, 12 runs: from 8 s (12 atoms, 96 k-points, light settings) to 39 s (24 atoms, 60 k-points, spin-polarised, light settings) on 16 vCPUs (AMD EPYC), summing to 3.5 min.", "r²SCAN+rVV10 relaxation, 2 runs (12 atoms, 96 k-points, spin-polarised, 5 steps): 44 to 47 s each on 16 vCPUs (AMD EPYC).", "r²SCAN+rVV10 single point with band energies (12 atoms, 135 k-points, bands at 178 k-points): 21 s on 16 vCPUs (AMD EPYC).", "r²SCAN+rVV10 single point with density of states (12 atoms, 80 k-points, 640-point k-mesh for the density of states): 26 s on 16 vCPUs (AMD EPYC).", "r²SCAN+rVV10+SOC single point with density of states (12 atoms, 80 k-points, 640-point k-mesh for the density of states): 2.5 min on 16 vCPUs (AMD EPYC).", "Together these used 2.3 vCPU-hours."]}}